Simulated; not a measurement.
{"formula": "CaF2", "space_group": "Fm-3m", "property": "the cohesive energy, and the share of it that comes from correlation", "method": {"name": "AFQMC on cohesion, starting from the crystal as relaxed in r²SCAN", "program": "Our DFT code; VASP 6.6.1", "as_run": ["Our DFT code calculated the energy by auxiliary-field quantum Monte Carlo (AFQMC) for the structure that r²SCAN relaxed, in a supercell of 6 atoms at one k-point, with a basis made from PBEsol's orbitals. VASP carried it to the infinite crystal by the random-phase approximation (RPA) on Hartree–Fock orbitals."], "by_quantity": ["cohesive energy: AFQMC"], "in_general": "Auxiliary-field quantum Monte Carlo (AFQMC), without a constraint, in a supercell of up to 168 electrons, carried to the infinite crystal by Hartree–Fock and the random-phase approximation (RPA). It leaves out vibrations and spin–orbit coupling. Our DFT code does the random walk, with harder atomic datasets than a ground state's, at their own cutoff. VASP gives Hartree–Fock and the RPA. Our own scripts choose the supercells, extrapolate in the basis and the k-mesh, and add the parts.", "caveats": ["The error is judged from tests against measurements, the walk's noise and the supercell's shape."]}, "notes": ["Our DFT code calculated the energy by auxiliary-field quantum Monte Carlo (AFQMC) for the structure that r²SCAN relaxed, in a supercell of 6 atoms at one k-point, with a basis made from PBEsol's orbitals. VASP carried it to the infinite crystal by the random-phase approximation (RPA) on Hartree–Fock orbitals.", "The error is judged from tests against measurements, the walk's noise and the supercell's shape. Much of it cancels between two forms of one formula, whose corrections have differed by about 0.02 eV per atom in our runs. The walk had 143 orbitals, and was carried to a complete basis by walking with more for each electron in a cell of 3 atoms."], "caution": "Some of these results are doubtful; see the notes after them.", "structure": {"cell": {"a": 5.439}, "sites": [["Ca", "4a", 0, 0, 0], ["F", "8c", 0.25, 0.25, 0.25]], "relaxed_in": "r²SCAN", "starting_structure": "a measured one from the Crystallography Open Database"}, "values": {"cohesive_energy_by_AFQMC_in_eV_per_atom": 5.45, "correction_by_AFQMC_to_the_cohesive_energy_in_eV_per_atom": -0.08, "share_of_the_cohesive_energy_that_comes_from_correlation_in_%": 23}, "notes_on_the_results": {"notes": ["Cohesive energy by AFQMC: 5.45 ± 0.08 eV per atom, from free atoms that are calculated in the same way, without zero-point motion.", "r²SCAN itself gives 5.53 eV per atom, so the correction by AFQMC is −0.08 ± 0.08.", "That correction is under twice its error, so it doesn't quite settle whether the two methods disagree.", "On the same structure, Hartree–Fock gives 4.19 eV per atom, and with the RPA's correlation on its orbitals it gives 5.25. The walk adds 0.20 to that, since the RPA overstates the free atoms' correlation more than the crystal's. So correlation gives 23 ± 1% of the cohesive energy."], "on_the_method": {"uncertainty_of_the_calculation": {"cohesive energy": "0.08 eV per atom"}}}, "run_times": {"this_calculation": ["Our DFT code, PBEsol ground state (3 atoms, 80 k-points): 1 s on 4 vCPUs (Intel Xeon).", "Our DFT code, free-projection AFQMC energy with its PBEsol orbitals, 4 runs (1 k-point): from 80 s (3 atoms, 22 correlated electrons, 72 orbitals, statistical error of 1.2 meV per atom) to 8.9 min (3 atoms, 22 correlated electrons, 253 orbitals, statistical error of 1.9 meV per atom) on 16 vCPUs (Intel Xeon), summing to 16 min."]}}